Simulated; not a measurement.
{"formula": "LiIr5Be6", "space_group": "Immm", "property": "relaxed structure and formation energy", "method": {"name": "r²SCAN", "program": "our DFT code", "known_error": "On alloys and other crystals with few anions or none in our tests, it missed measured formation enthalpies by 0.05 eV per atom and volumes by 1.5% on average. Its competing phases and elements may have used any of our builds. Put on one zero, their energies agreed within 0.13 meV per atom in nine of ten, but about one magnetic run in fifty ended in another state."}, "notes": ["A learned potential took the relaxation's first steps, and DFT finished it. No distortion of lower symmetry was looked for, except any that an order of spins or orbitals brings, so the crystal may be unstable against one.", "The values with spin–orbit coupling rest on a further run, with no atom moved. All the others leave it out. In our tests on six compounds, our DFT code and VASP differed by 0.01 eV per atom on average in the coupling's effect on the formation energy.", "The hull is built from a list of measured and predicted phases of these elements, in the same method. Most of those were relaxed by a learned potential and then loosely by DFT, which in a few left the potential's cell as it was.", "In our tests the cohesive energies of 22 transition metals missed by 0.4 eV per atom on average, and a compound carries its elements' errors in proportion.", "The states at the Fermi level are averaged over about 0.1 eV.", "A label such as Ir1 counts that element's sites, in the structure's order.", "The formation energy is relative to bcc Li, fcc Ir and hcp Be.", "Our list of phases has no other structure of this formula, so none was compared."], "values": {"formation_energy_eV_per_atom": -0.548, "energy_above_hull_meV_per_atom": 9, "cohesive_energy_eV_per_atom": 5.55, "band_gap_eV": 0.0, "states_at_fermi_level_per_eV_per_atom": 0.3, "unenhanced_sommerfeld_coefficient_mJ_per_K2_per_mol_of_atoms": 0.7, "density_g_per_cm3": 13.25, "volume_Å3_per_atom": 10.68, "magnetic_order": "none", "formation_energy_with_spin_orbit_eV_per_atom": -0.531, "band_gap_with_spin_orbit_eV": 0.0, "states_at_fermi_level_with_spin_orbit_per_eV_per_atom": 0.34, "dimensions_of_bonding": 3, "is_polar": false, "nearest_neighbours_Å": {"Ir–Be": 2.33, "Li–Be": 2.49}, "neighbours": {"Li": "8 Be (4 at 2.49 and 4 at 2.50 Å) and 6 Ir (4 at 2.64 and 2 at 2.82 Å)", "Ir1": "8 Be (4 at 2.33 and 4 at 2.41 Å), 4 Ir at 2.78 Å and 2 Li at 2.82 Å", "Ir2": "8 Be (2 at 2.34, 2 at 2.35 and 4 at 2.37 Å) and 6 Ir (2 at 2.78, 2 at 2.82 and 2 at 2.85 Å)", "Ir3": "8 Be (2 at 2.36, 2 at 2.43 and 4 at 2.46 Å), 2 Li at 2.64 Å and 4 Ir (2 at 2.82 and 2 at 2.85 Å)", "Be1": "6 Ir (2 at 2.33, 2 at 2.34 and 2 at 2.36 Å), 2 Li at 2.50 Å and 5 Be (1 at 2.51 and 4 at 2.81 Å)", "Be2": "7 Ir at 2.35 to 2.46 Å, 1 Li at 2.49 Å and 5 Be (2 at 2.66, 1 at 2.68 and 2 at 2.81 Å)"}, "shortest_distances_of_other_pairs_Å": {"Li–Li": 3.91}, "lowest_mixture_of_other_formulas": [{"formula": "IrBe", "space_group": "Pm-3m", "share_of_atoms": 0.444, "formation_energy_eV_per_atom": -0.582, "structure_is_by_analogy": true}, {"formula": "IrBe2", "space_group": "Cmcm", "share_of_atoms": 0.417, "formation_energy_eV_per_atom": -0.612, "structure_is_from": "OQMD"}, {"formula": "Li3Ir2", "space_group": "P4_132", "share_of_atoms": 0.139, "formation_energy_eV_per_atom": -0.314, "structure_is_from": "our own calculations"}], "energy_above_that_mixture_meV_per_atom": 9}, "structure": {"cell": {"a": 3.914, "b": 5.634, "c": 11.622}, "sites": [["Li", "2a", 0, 0, 0], ["Ir", "2d", 0.5, 0, 0.5], ["Ir", "4i", 0, 0, 0.3305], ["Ir", "4j", 0.5, 0, 0.1521], ["Be", "4h", 0, 0.2229, 0.5], ["Be", "8l", 0, 0.2625, 0.1729]], "relaxed_in": "r²SCAN", "before_relaxation": {"source": "a calculated one from the Alexandria database", "space_group": "Immm", "cell": {"a": 3.928, "b": 5.69, "c": 11.707}, "sites": [["Li", "2a", 0, 0, 0], ["Ir", "2d", 0.5, 0, 0.5], ["Ir", "4i", 0, 0, 0.331], ["Ir", "4j", 0.5, 0, 0.1524], ["Be", "4h", 0, 0.2245, 0.5], ["Be", "8l", 0, 0.2616, 0.1731]]}}, "notes_on_the_results": {"notes": ["The relaxed crystal is itself among the listed phases, one from Alexandria.", "No lower state came from starting with parallel spins."]}, "run_times": {"relaxation_and_ground_state": ["The learned potential PET-MAD, first guess at the structure, which DFT may not use (12 atoms): 8 s on 4 vCPUs (Intel Xeon).", "Our DFT code, r²SCAN single point, 5 runs (12 atoms): from 13 s (648 k-points) to 21 s (243 k-points, spin-polarised, light settings) on 4 vCPUs (Intel Xeon), summing to 78 s.", "Our DFT code, r²SCAN relaxation, 2 runs (12 atoms): 9 s (320 k-points, 6 steps) and 33 s (648 k-points, 4 steps) on 16 vCPUs (Intel Xeon).", "Our DFT code, r²SCAN single point with band energies (12 atoms, 360 k-points, bands at 249 k-points): 9 s on 16 vCPUs (Intel Xeon).", "Our DFT code, r²SCAN single point with density of states (12 atoms, 135 k-points, 1,080-point k-mesh for the density of states): 9 s on 16 vCPUs (Intel Xeon).", "Our DFT code, r²SCAN+SOC single point with density of states (12 atoms, 135 k-points, 1,080-point k-mesh for the density of states): 26 s on 16 vCPUs (Intel Xeon).", "Together these used 29 vCPU-minutes."]}}